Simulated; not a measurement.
{"formula": "Au2O(SeO3)2", "space_group": "Pba2", "property": "spontaneous polarisation and its reversal", "method": {"name": "r²SCAN+rVV10, with a search for a non-polar structure from which the Berry phase could be followed, at 0 K", "program": "The DFT code, with our own scripts for that search", "known_error": "In our tests on eight crystals a second program repeated the reference's energy within about 4 meV per atom, but those references all had sound paths to their crystals, and lay less than 200 meV per atom above them."}, "notes": ["The reference was relaxed with its symmetry held, and is given with its own axes, origin and order of sites.", "The search went on to far references, which take a large shear, or a shift of over 1.2 Å for some atom or 0.56 Å as a root mean square.", "Of six far references that were found, DFT was given only the two that a learned potential, PET-OMat, chose after relaxing each itself. No value here is the potential's.", "The values leave out spin–orbit coupling.", "The remaining notes are on the crystal's structure and ground state.", "In our tests on compounds of Rh, Ir, Pd, Pt or Au with oxygen or a halogen, the gap in r²SCAN+rVV10 was typically 30 to 50% narrower than HSE06's, which may itself be too wide."], "caution": "Some of these results are doubtful; see the notes after them.", "values": {"spontaneous_polarisation_μC_per_cm2": null, "switching_barrier_upper_bound_meV_per_atom": null, "polar_well_depth_upper_bound_meV_per_atom": null, "ideal_switching_field_upper_bound_MV_per_cm": null, "reference_energy_above_the_crystal_meV_per_atom": 316, "reference_structure": {"space_group": "Pbam", "cell": {"a": 6.934, "b": 11.995, "c": 3.206}, "sites": [["Au", "4g", 0.1906, 0.068, 0], ["Se", "4h", 0.1288, 0.3214, 0.5], ["O", "2b", 0, 0, 0.5], ["O", "4g", 0.0533, 0.2154, 0], ["O", "4g", 0.1675, 0.4229, 0], ["O", "4h", 0.1059, 0.6401, 0.5]]}}, "structure": {"cell": {"a": 6.911, "b": 11.419, "c": 3.977}, "sites": [["Au", "4c", 0.1927, 0.0645, 0], ["Se", "4c", 0.1059, 0.3271, 0.2644], ["O", "2a", 0, 0, 0.6879], ["O", "4c", 0.0324, 0.2107, 0.0148], ["O", "4c", 0.1223, 0.6247, 0.3614], ["O", "4c", 0.1587, 0.4173, 0.9298]], "relaxed_in": "r²SCAN+rVV10", "starting_structure": "a calculated one from the Materials Project"}, "ground_state": {"method": "r²SCAN+rVV10", "program": "dft", "energy_above_hull_meV_per_atom": 5, "magnetic_order": "none"}, "notes_on_the_results": {"notes": ["No polarisation or barrier is given. The reference is a non-polar structure halfway to the reversed crystal, but it has no gap, or one under 0.15 eV, in r²SCAN+rVV10 (whose gaps are usually too narrow). Each atom is taken straight to a nearby place of its kind in the reversed copy, so routes on which a group turns far, and most on which layers slide, aren't tried.", "Another reference, in space group Pbam, lies 396 meV per atom above the crystal. It gives no polarisation, since it has no gap, or one under 0.15 eV, in r²SCAN+rVV10 (whose gaps are usually too narrow).", "The reference lies so high that it says little of how firmly the crystal is polar, and no depth is given for the polar well.", "A far one, in space group P2/c, lies 533 meV per atom above the crystal. It gives no polarisation, since it has no gap, or one under 0.15 eV, in r²SCAN+rVV10 (whose gaps are usually too narrow).", "A far one, in space group Pban, lies 603 meV per atom above the crystal. It gives no polarisation, since it has no gap, or one under 0.15 eV, in r²SCAN+rVV10 (whose gaps are usually too narrow)."]}, "run_times": {"this_property": ["r²SCAN+rVV10 relaxation, 9 runs (22 atoms): from 17 s (30 k-points, 11 steps) to 29 s (36 k-points, 16 steps) on 16 vCPUs (AMD EPYC), summing to 3.5 min.", "r²SCAN+rVV10 single point, 3 runs (22 atoms): from 14 s (312 k-points) to 20 s (300 k-points) on 16 vCPUs (AMD EPYC), summing to 53 s.", "The learned potential PET-OMat, screening of polarisation-switching paths (22 atoms, 6 paths): 64 s on 4 vCPUs (AMD EPYC).", "Together these used 74 vCPU-minutes."]}}